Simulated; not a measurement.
{"film": "amorphous ZrSiO₄", "guest": "Re", "method": "Plane-wave PAW DFT in our DFT code, at Γ, in fixed periodic cells with one added atom of the guest. Many starts were proposed by a learned potential, and r²SCAN found every structure here, with a cutoff of 330 eV, coarse grids and a held total spin. Energies are single points at those structures, with a free spin and the program's search for lower electronic states, in r²SCAN, r²SCAN+rVV10 and PBEsol at 570 eV, and in HSE06 and DD-PBE0 at 510 eV. (The cutoffs are smooth, and the program's warnings quote their upper ends, 10% higher.) Another method may prefer another site, spin or path than r²SCAN's. DD-PBE0 is PBE0 with 1/ε∞ of exact exchange, here 0.3. A full shell with a wide gap was tested for a magnetic state only in r²SCAN. There is no spin–orbit coupling, and no thermal or zero-point term. A cell's highest filled and lowest empty Kohn–Sham levels are given where they lie at the guest, shifted for its images, which can put them outside the gap.", "cells": "The film is modelled by 6 periodic cells, with no surface, which were chosen from 8 for a low energy, a wide gap and few dangling bonds. First the learned potential PET-MAD-S 1.6 quenched them from the melt at a median rate of about 70 K/ps, with springs to keep hot anions from pairing. r²SCAN, in an earlier build of our DFT code, then aged each by keeping whichever of over 100 local disturbances lowered it, and r²SCAN+rVV10 relaxed it to zero stress. This record uses 2 of them.", "check_against_measurements": "We found no measured energy of solution or charge level to check these against. Ten ions' bonds in silica, two silicate glasses and As₂Se₃ were a mean of 3.7% from those in X-ray absorption, and mostly too long, which missed our mark of 3%. The measured ions have compensating charges nearby, which these lack, and six are in a glass of another composition.", "known_errors": "Cells scatter by a median 0.14 eV, and in 10 trials another seed's first search moved the stablest energy by a mean of 0.15 eV (each about 6% of a typical one), and at worst by 0.65 eV. In cells four times as large, 9 energies at charge +1 moved by a mean of 0.02 eV (about 1%), 16 at +2 by 0.10 eV (2%), and 10 at higher charges by 0.25 eV (5%), and at worst by 0.53 eV. About a tenth of charged sites have a potential that is centred away from the guest, and can be further off. VASP's r²SCAN, at the same structures, differed from 21 energies of solution by a mean of 0.04 eV (1.5%). A search twice as hard found a site over 0.1 eV lower for 16 of 81 charges, and ended that much higher for 3. Real films have rarer and deeper sites, and other defects, than a few small cells do, and their density may differ.", "film_alone": {"atoms_in_a_cell": {"O": 72, "Si": 18, "Zr": 18}, "density_g_per_cm3": 3.84, "r²SCAN_permittivity_at_Γ_as_a_median_of_three_cells": {"static": 10.43, "optical": 3.29}, "gap_at_Γ_eV": {"r²SCAN": 4.34, "r²SCAN+rVV10": 4.32, "PBEsol": 3.81, "HSE06": 5.51, "DD-PBE0": 6.78}}, "definitions": "An energy of solution is that of moving one atom from its own crystal (hcp Re, relaxed in each semilocal method on a dense mesh), or from the vacuum, to the lowest site found in a cell. Any electrons go to or from the middle of that method's gap. A real contact sets another Fermi level, and each eV higher adds the charge × 1 eV, so a negative energy needn't mean that the metal dissolves. A charge is the whole cell's, and needn't be the guest's oxidation state. Its images are corrected by Kumagai and Oba's scheme. Charges from 0 to +5 were tried. A learned potential relaxed over 100 starts in a cell, in its voids and its bonds, and at each charge r²SCAN relaxed the lowest few and some others. In cell 1 r²SCAN also started from low sites found there for Ta, Mo and W. In cell 2 r²SCAN also started from low sites found there for Au, La and Ru. The guest replaces no atom, so a slow reaction with the film could end lower. A charge has values only if r²SCAN leaves no loose electron, hole or spin in the film in at least half of the cells, though the film's own bonds may take up or give a pair of electrons. A level under 0 or over the gap lies in a band. Two of the film's atoms count as bonded up to 0.33 Å over their covalent radii's sum, unless both are Si, Ge, B or P and they share two or more N, O or C neighbours. A bond is listed as broken or made only if their distance also changes by over 0.5 Å, and a metal's contacts with metals, Si or Ge aren't listed.", "stablest_charge_at_mid-gap": {"r²SCAN": "+3", "r²SCAN+rVV10": "+3", "PBEsol": "+3", "HSE06": "+3", "DD-PBE0": "+3"}, "its_mean_energy_of_solution_eV": {"from_its_crystal": {"r²SCAN": 2.94, "r²SCAN+rVV10": 2.88, "PBEsol": 3.57}, "from_the_free_atom": {"r²SCAN": -4.57, "r²SCAN+rVV10": -5.08, "PBEsol": -5.21, "HSE06": -4.47, "DD-PBE0": -4.61}}, "references'_moments_μB": {"the_free_atom": 5.0}, "mean_charge_levels_over_the_valence_edge_eV": {"r²SCAN": {"+5/+4": 1.04, "+4/+3": 1.83, "+3/+2": 2.21, "+2/+1": 2.81, "+1/0": 2.95}, "r²SCAN+rVV10": {"+5/+4": 1.04, "+4/+3": 1.82, "+3/+2": 2.22, "+2/+1": 2.79, "+1/0": 2.98}, "PBEsol": {"+5/+4": 1.12, "+4/+3": 1.67, "+3/+2": 2.01, "+2/+1": 2.21, "+1/0": 2.36}, "HSE06": {"+5/+4": 1.65, "+4/+3": 2.55, "+3/+2": 3.02, "+2/+1": 3.64, "+1/0": 3.68}, "DD-PBE0": {"+5/+4": 2.23, "+4/+3": 3.19, "+3/+2": 3.73, "+2/+1": 4.39, "+1/0": 4.44}}, "methods_agree_on": {"the_stablest_charge": true, "the_sign_from_its_crystal": true, "the_sign_from_the_free_atom": true}, "by_charge": {"0": {"mean_from_its_crystal_eV": {"r²SCAN": 4.4, "r²SCAN+rVV10": 4.37, "PBEsol": 4.43}, "mean_from_the_free_atom_eV": {"r²SCAN": -3.11, "r²SCAN+rVV10": -3.59, "PBEsol": -4.35, "HSE06": -2.39, "DD-PBE0": -2.23}, "r²SCAN_lowest_sites": {"cell 1": {"from_its_crystal_eV": 4.07, "film's_bonds_changed": {"broken": {"Zr–O": 7, "Si–O": 1}, "made": {"Zr–O": 5}}, "neighbours_Å": "O 1.97, O 2.01, O 2.11, O 2.22, Si 2.39", "guest's_Bader_charge_e": 0.88, "cell's_moment_μB": 1.0, "guest's_Hirshfeld_moment_μB": 0.8, "highest_filled_level": {"over_the_film's_valence_edge_eV": 2.63, "share_on_the_guest": 0.58}, "lowest_empty_level": {"over_the_film's_valence_edge_eV": 4.2, "share_on_the_guest": 0.43}, "atoms_within_3.6_Å_of_the_guest_xyz": "O 0.68 -1.11 -1.48; O 0.64 1.69 -0.88; O -1.00 -1.79 0.50; O -0.83 1.33 1.57; Si 1.23 -0.64 1.95; Zr -2.58 -0.84 -0.43; Zr -1.29 2.50 -0.13; O 2.62 -0.10 1.39; O -2.55 1.26 -1.42; O 0.65 0.15 3.38; Si -0.33 1.48 3.13; Si 0.79 -2.43 -2.38; Si -0.91 -3.27 1.17"}, "cell 2": {"from_its_crystal_eV": 4.72, "film's_bonds_changed": {"broken": {"Zr–O": 3}}, "neighbours_Å": "O 1.81, O 2.04, O 2.16, Zr 2.48", "guest's_Bader_charge_e": 0.71, "cell's_moment_μB": 1.0, "guest's_Hirshfeld_moment_μB": 0.81, "highest_filled_level": {"over_the_film's_valence_edge_eV": 2.49, "share_on_the_guest": 0.41}, "lowest_empty_level": {"over_the_film's_valence_edge_eV": 4.14, "share_on_the_guest": 0.52}, "atoms_within_3.6_Å_of_the_guest_xyz": "O -1.76 -0.34 -0.26; O 0.49 1.73 -0.95; O 2.12 -0.30 -0.25; Zr 0.39 0.15 2.44; O 0.60 -0.27 -2.75; Zr -2.50 -0.09 1.58; Zr 2.17 0.78 -2.02; Si 0.40 3.15 -0.21; O -1.02 -1.28 2.98; O 2.47 -0.43 2.32; Si 3.26 -0.58 0.90; O -1.34 1.26 2.93; O -1.13 3.32 0.32"}}}, "+1": {"mean_from_its_crystal_eV": {"r²SCAN": 3.62, "r²SCAN+rVV10": 3.56, "PBEsol": 3.98}, "mean_from_the_free_atom_eV": {"r²SCAN": -3.88, "r²SCAN+rVV10": -4.4, "PBEsol": -4.81, "HSE06": -3.32, "DD-PBE0": -3.28}, "r²SCAN_lowest_sites": {"cell 1": {"from_its_crystal_eV": 3.2, "charge_correction_in_that_eV": 0.08, "film's_bonds_changed": {"broken": {"Zr–O": 11}, "made": {"Zr–O": 9}}, "neighbours_Å": "O 1.98, O 2.03, O 2.03, O 2.10, Zr 2.69", "guest's_Bader_charge_e": 1.15, "cell's_moment_μB": 2.0, "guest's_Hirshfeld_moment_μB": 1.59, "highest_filled_level": {"over_the_film's_valence_edge_eV": 2.67, "share_on_the_guest": 0.57}, "lowest_empty_level": {"over_the_film's_valence_edge_eV": 3.89, "share_on_the_guest": 0.49}, "atoms_within_3.6_Å_of_the_guest_xyz": "O 0.83 -1.23 -1.31; O -1.06 -1.52 0.83; O 0.64 1.76 -0.77; O -0.58 1.10 1.69; Zr -1.27 2.37 0.04; Zr -2.61 -0.81 -0.33; O 2.56 -0.31 1.54; O -2.70 1.35 -1.24; O 0.98 -2.63 1.76; Si 1.82 -1.39 2.41; Si -0.64 -2.86 1.63; Si -0.12 0.91 3.22; Si 0.90 -2.59 -2.13; O 0.70 -0.56 3.43"}, "cell 2": {"from_its_crystal_eV": 4.04, "charge_correction_in_that_eV": 0.13, "film's_bonds_changed": {"made": {"Zr–O": 1}}, "neighbours_Å": "O 2.02, O 2.05, O 2.09, O 2.19", "guest's_Bader_charge_e": 0.94, "cell's_moment_μB": 2.0, "guest's_Hirshfeld_moment_μB": 1.66, "highest_filled_level": {"over_the_film's_valence_edge_eV": 2.07, "share_on_the_guest": 0.52}, "lowest_empty_level": {"over_the_film's_valence_edge_eV": 3.63, "share_on_the_guest": 0.45}, "atoms_within_3.6_Å_of_the_guest_xyz": "O 1.59 1.24 -0.15; O -0.11 0.98 1.80; O -1.69 -1.22 0.20; O 0.21 -0.15 -2.18; Zr 1.94 0.34 1.87; O -2.42 0.83 -1.23; Zr 0.36 2.94 0.61; Si -2.86 -0.65 -0.79; O 0.11 2.64 -1.57; O 2.07 -1.75 -1.46; Zr -0.69 -2.75 1.19; Si 0.95 -1.55 -2.66; Zr -1.20 1.57 -2.59; O 3.34 -0.64 0.58"}}}, "+2": {"mean_from_its_crystal_eV": {"r²SCAN": 2.98, "r²SCAN+rVV10": 2.93, "PBEsol": 3.67}, "mean_from_the_free_atom_eV": {"r²SCAN": -4.53, "r²SCAN+rVV10": -5.03, "PBEsol": -5.11, "HSE06": -4.21, "DD-PBE0": -4.28}, "r²SCAN_lowest_sites": {"cell 1": {"from_its_crystal_eV": 2.48, "charge_correction_in_that_eV": 0.41, "film's_bonds_changed": {"broken": {"Zr–O": 11}, "made": {"Zr–O": 13}}, "neighbours_Å": "O 1.94, O 1.96, O 2.04, O 2.11", "guest's_Bader_charge_e": 1.43, "cell's_moment_μB": 3.0, "guest's_Hirshfeld_moment_μB": 2.27, "highest_filled_level": {"over_the_film's_valence_edge_eV": 2.0, "share_on_the_guest": 0.57}, "lowest_empty_level": {"over_the_film's_valence_edge_eV": 3.29, "share_on_the_guest": 0.46}, "atoms_within_3.6_Å_of_the_guest_xyz": "O 0.93 -1.06 -1.33; O 0.48 1.76 -0.71; O -1.10 -1.59 0.67; O -0.84 1.01 1.65; Zr -2.73 -0.86 -0.34; O 2.39 -0.22 1.66; Zr -1.50 2.56 0.22; O 0.88 -2.57 1.83; Si 1.69 -1.34 2.53; Si -0.30 0.92 3.19; Si 0.81 -2.42 -2.16; O -2.85 1.45 -1.03; Si -0.72 -2.85 1.62; O 0.52 -0.53 3.50"}, "cell 2": {"from_its_crystal_eV": 3.47, "charge_correction_in_that_eV": 0.62, "film's_bonds_changed": "none", "neighbours_Å": "O 2.04, O 2.08, O 2.13, O 2.17", "guest's_Bader_charge_e": 1.43, "cell's_moment_μB": 3.0, "guest's_Hirshfeld_moment_μB": 2.54, "highest_filled_level": {"over_the_film's_valence_edge_eV": 1.51, "share_on_the_guest": 0.6}, "lowest_empty_level": {"over_the_film's_valence_edge_eV": 3.25, "share_on_the_guest": 0.49}, "atoms_within_3.6_Å_of_the_guest_xyz": "O 1.43 -0.09 1.46; O -0.72 1.40 1.37; O -1.52 0.68 -1.32; O 0.64 -1.47 -1.46; Zr -0.13 -0.33 2.86; Si 1.86 -0.73 -2.30; Si -0.15 2.89 0.98; O -0.25 3.08 -0.59; O -0.48 -2.20 2.36; O 2.81 1.69 -0.24; O 1.25 0.51 -3.09; Zr -2.75 -0.67 -2.17"}}}, "+3": {"mean_from_its_crystal_eV": {"r²SCAN": 2.94, "r²SCAN+rVV10": 2.88, "PBEsol": 3.57}, "mean_from_the_free_atom_eV": {"r²SCAN": -4.57, "r²SCAN+rVV10": -5.08, "PBEsol": -5.21, "HSE06": -4.47, "DD-PBE0": -4.61}, "r²SCAN_lowest_sites": {"cell 1": {"from_its_crystal_eV": 2.24, "charge_correction_in_that_eV": 1.02, "film's_bonds_changed": {"broken": {"Zr–O": 11}, "made": {"Zr–O": 12, "Si–O": 1}}, "neighbours_Å": "O 1.89, O 1.94, O 2.06, O 2.15, O 2.15", "guest's_Bader_charge_e": 1.81, "cell's_moment_μB": 2.0, "guest's_Hirshfeld_moment_μB": 1.55, "highest_filled_level": {"over_the_film's_valence_edge_eV": 1.46, "share_on_the_guest": 0.56}, "lowest_empty_level": {"over_the_film's_valence_edge_eV": 2.88, "share_on_the_guest": 0.56}, "atoms_within_3.6_Å_of_the_guest_xyz": "O 0.36 1.70 -0.75; O 0.86 -0.97 -1.44; O -1.31 -1.56 0.30; O 0.66 -1.50 1.39; O -0.93 1.15 1.56; O 2.36 0.18 1.58; Si -0.66 -2.54 1.45; Zr -2.89 -0.69 -0.55; Zr -1.59 2.71 0.10; Si 1.69 -0.87 2.60; Si 0.72 -2.29 -2.35; Si -0.45 1.23 3.12; O -2.93 1.59 -1.19; O 0.43 -0.12 3.55"}, "cell 2": {"from_its_crystal_eV": 3.64, "charge_correction_in_that_eV": 1.35, "film's_bonds_changed": {"made": {"Zr–O": 1}}, "neighbours_Å": "O 2.04, O 2.07, O 2.08, O 2.12", "guest's_Bader_charge_e": 1.87, "cell's_moment_μB": 4.0, "guest's_Hirshfeld_moment_μB": 3.3, "highest_filled_level": {"over_the_film's_valence_edge_eV": 0.35, "share_on_the_guest": 0.56}, "lowest_empty_level": {"over_the_film's_valence_edge_eV": 2.22, "share_on_the_guest": 0.69}, "atoms_within_3.6_Å_of_the_guest_xyz": "O 1.28 -0.15 1.58; O -0.77 1.31 1.40; O -1.48 0.63 -1.31; O 0.68 -1.41 -1.44; Si -0.20 2.83 1.05; O -0.29 2.99 -0.53; Si 1.91 -0.71 -2.31; O -0.55 -2.06 2.34; O 2.77 1.62 -0.17; Zr -0.13 -0.32 3.21; O 1.27 0.57 -3.01; Zr -2.75 -0.68 -2.18"}}}, "+4": {"mean_from_its_crystal_eV": {"r²SCAN": 3.28, "r²SCAN+rVV10": 3.22, "PBEsol": 3.8}, "mean_from_the_free_atom_eV": {"r²SCAN": -4.23, "r²SCAN+rVV10": -4.74, "PBEsol": -4.98, "HSE06": -4.27, "DD-PBE0": -4.41}, "r²SCAN_lowest_sites": {"cell 1": {"from_its_crystal_eV": 2.26, "charge_correction_in_that_eV": 1.69, "film's_bonds_changed": {"broken": {"Zr–O": 11, "Si–O": 1}, "made": {"Si–O": 2, "Zr–O": 9}}, "neighbours_Å": "O 1.91, O 1.95, O 1.97, O 2.05, O 2.16, O 2.16", "guest's_Bader_charge_e": 2.34, "cell's_moment_μB": 3.0, "guest's_Hirshfeld_moment_μB": 2.16, "highest_filled_level": {"over_the_film's_valence_edge_eV": 1.13, "share_on_the_guest": 0.53}, "lowest_empty_level": {"over_the_film's_valence_edge_eV": 2.98, "share_on_the_guest": 0.43}, "atoms_within_3.6_Å_of_the_guest_xyz": "O -1.77 -0.45 -0.55; O 0.80 -1.13 -1.38; O 0.04 1.73 -0.95; O -0.02 -1.63 1.25; O -1.14 1.15 1.43; O 1.73 0.01 1.30; Si 1.14 -1.02 2.44; Zr -1.96 2.53 -0.12; Si 0.36 -2.38 -2.30; Si -0.77 1.16 3.02; O -0.01 -0.28 3.44; O 2.23 2.74 0.51; Zr 1.85 2.63 -1.58"}, "cell 2": {"from_its_crystal_eV": 4.29, "charge_correction_in_that_eV": 2.19, "film's_bonds_changed": {"broken": {"Zr–O": 3}, "made": {"Si–O": 1, "Zr–O": 3}}, "neighbours_Å": "O 1.89, O 1.97, O 2.11, O 2.12, O 2.12", "guest's_Bader_charge_e": 2.29, "cell's_moment_μB": 3.0, "guest's_Hirshfeld_moment_μB": 2.28, "highest_filled_level": {"over_the_film's_valence_edge_eV": 0.13, "share_on_the_guest": 0.53}, "lowest_empty_level": {"over_the_film's_valence_edge_eV": 1.76, "share_on_the_guest": 0.59}, "atoms_within_3.6_Å_of_the_guest_xyz": "O -1.36 0.28 -1.28; O -0.67 -1.29 1.32; O -0.59 1.71 1.08; O 0.94 -1.10 -1.55; O 1.48 0.15 1.52; Zr 0.18 -0.09 3.16; Si 2.09 -0.25 -2.41; Si -0.03 3.21 0.64; O -0.26 3.27 -0.93; O 1.34 1.04 -3.01"}}}, "+5": {"mean_from_its_crystal_eV": {"r²SCAN": 4.41, "r²SCAN+rVV10": 4.35, "PBEsol": 4.59}, "mean_from_the_free_atom_eV": {"r²SCAN": -3.1, "r²SCAN+rVV10": -3.61, "PBEsol": -4.2, "HSE06": -3.17, "DD-PBE0": -3.25}, "r²SCAN_lowest_sites": {"cell 1": {"from_its_crystal_eV": 2.96, "charge_correction_in_that_eV": 2.81, "film's_bonds_changed": {"broken": {"Zr–O": 11, "Si–O": 1}, "made": {"Si–O": 2, "Zr–O": 9}}, "neighbours_Å": "O 1.82, O 1.82, O 1.94, O 2.08, O 2.10, O 2.19", "guest's_Bader_charge_e": 2.63, "cell's_moment_μB": 2.0, "guest's_Hirshfeld_moment_μB": 1.4, "highest_filled_level": {"over_the_film's_valence_edge_eV": 0.62, "share_on_the_guest": 0.52}, "lowest_empty_level": {"over_the_film's_valence_edge_eV": 1.63, "share_on_the_guest": 0.49}, "atoms_within_3.6_Å_of_the_guest_xyz": "O 0.16 1.61 -0.84; O -1.63 -0.66 -0.50; O 0.83 -1.11 -1.35; O 1.60 0.01 1.32; O -0.03 -1.65 1.30; O -1.19 1.13 1.46; Si 1.08 -1.05 2.49; Si 0.38 -2.37 -2.27; Zr -2.04 2.63 0.08; Si -0.81 1.14 3.07; O -0.07 -0.30 3.49; O 2.22 2.76 0.53"}, "cell 2": {"charge_correction_in_that_eV": 3.38, "film's_bonds_changed": {"broken": {"Zr–O": 3}, "made": {"Si–O": 1, "Zr–O": 3}}, "neighbours_Å": "O 1.75, O 1.83, O 1.98, O 2.11, O 2.25", "guest's_Bader_charge_e": 2.49, "cell's_moment_μB": 0, "highest_filled_level": {"over_the_film's_valence_edge_eV": -0.13, "share_on_the_guest": 0.66}, "lowest_empty_level": {"over_the_film's_valence_edge_eV": 1.33, "share_on_the_guest": 0.51}, "atoms_within_3.6_Å_of_the_guest_xyz": "O 1.48 0.24 0.90; O -1.39 0.35 -1.14; O -0.81 -1.12 1.43; O 0.87 -1.10 -1.57; O -0.62 1.70 1.33; Si 2.02 -0.21 -2.42; Zr -0.12 0.07 3.26; Si -0.11 3.19 0.78; O -0.39 3.21 -0.78; O 1.24 1.08 -2.98"}}}}, "doubts": ["The cells are too small for a higher charge, which may be stabler.", "Some of these results are doubtful; see the notes after them."], "notes_on_the_results": {"doubts": ["At charge +3, the cells' sites rank quite differently in PBEsol than in r²SCAN, so the mean there is probably too high, and its levels unsure."]}, "run_times": ["the guest's starting places, by geometry alone, 2 runs: 5 s each on 4 vCPUs (AMD EPYC 9755).", "relaxations with a learned potential, and not DFT, 24 runs (109 atoms): 3 to 15 s each on one shared H100.", "relaxations at each charge, in r²SCAN at the searches' cutoff, in our DFT code, 2 runs (109 atoms): 432 to 501 s each on one H100.", "relaxations at each charge, in r²SCAN at the searches' cutoff, in our DFT code, 12 runs (109 atoms): 751 to 2,111 s each on 4 vCPUs (AMD EPYC 9755).", "relaxations of the film with the guest taken out, in r²SCAN at the searches' cutoff, in our DFT code, 3 runs (108 atoms): 372 to 918 s each on 4 vCPUs (AMD EPYC 9755, AMD EPYC 9845).", "single points in r²SCAN, with the search for lower states, in our DFT code, 3 runs (108 atoms): 152 to 548 s each on 8 vCPUs (AMD EPYC 9755).", "single points in r²SCAN, then r²SCAN+rVV10, then PBEsol, with the search for lower states, in our DFT code, 14 runs (108 to 109 atoms): 109 to 535 s each on 8 vCPUs (AMD EPYC, AMD EPYC 9755).", "single points in HSE06, then DD-PBE0, with the search for lower states, in our DFT code, 2 runs (108 atoms): 16 to 18 s each on one H200.", "single points in HSE06, then DD-PBE0, with the search for lower states, in our DFT code, 12 runs (109 atoms): 31 to 66 s each on one H100.", "the free atom in r²SCAN, in our DFT code (1 atoms): 25 s on 8 vCPUs (AMD EPYC).", "the free atom in r²SCAN+rVV10, in our DFT code (1 atoms): 38 s on 8 vCPUs (AMD EPYC).", "the free atom in PBEsol, in our DFT code (1 atoms): 18 s on 8 vCPUs (AMD EPYC).", "the free atom in HSE06, in our DFT code (1 atoms): 29 s on 8 vCPUs (AMD EPYC).", "the free atom in DD-PBE0, in our DFT code (1 atoms): 32 s on 8 vCPUs (AMD EPYC 9755).", "the guest's own crystal, relaxed in r²SCAN, in our DFT code (2 atoms): 18 s on 8 vCPUs (AMD EPYC).", "the guest's own crystal, relaxed in r²SCAN+rVV10, in our DFT code (2 atoms): 19 s on 8 vCPUs (AMD EPYC).", "the guest's own crystal, relaxed in PBEsol, in our DFT code (2 atoms): 13 s on 8 vCPUs (AMD EPYC)."]}